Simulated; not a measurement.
{"formula": "Ti3PtGa2", "space_group": "P4/mmm", "property": "a calculation that gave no result", "of": {"calculation": "magnetocrystalline anisotropy", "settings": {"functional": "r2SCAN", "self-consistent": false}}, "method": {"name": "magnetocrystalline anisotropy, for the crystal as relaxed in r²SCAN", "program": "dft"}, "notes": ["The remaining notes are on the crystal's structure and ground state.", "r²SCAN can give a metal moments that are too large, or that the real one lacks, and can choose the wrong order."], "structure": {"cell": {"a": 2.81, "c": 11.774}, "sites": [["Ti", "1a", 0, 0, 0], ["Ti", "2g", 0, 0, 0.336], ["Pt", "1d", 0.5, 0.5, 0.5], ["Ga", "2h", 0.5, 0.5, 0.1673]], "relaxed_in": "r²SCAN", "starting_structure": "a calculated one from the Alexandria database"}, "ground_state": {"method": "r²SCAN", "program": "dft", "energy_above_hull_meV_per_atom": 19, "magnetic_order": "antiferromagnetic"}, "notes_on_the_results": {"notes": ["The anisotropy is not settled, since the spins' response to spin–orbit coupling could not be solved."]}, "run_times": {"this_calculation": ["r²SCAN single point with force-theorem magnetic anisotropy, stopped by an error (12 atoms, 196 k-points, spin-polarised): 49 s on 16 vCPUs (AMD EPYC)."]}}